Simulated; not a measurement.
{"formula": "TaIBr3", "space_group": "Immm", "property": "relaxed structure and formation energy", "method": {"name": "r²SCAN+rVV10", "program": "dft", "known_error": "On crystals of molecules or chains in our tests, it missed measured formation enthalpies by 0.07 eV per atom and volumes by 3% on average. Its competing phases and elements may have used any of our builds. Put on one zero, their energies agreed within 0.13 meV per atom in nine of ten, but about one magnetic run in fifty ended in another state."}, "notes": ["The values with spin–orbit coupling rest on a further run, with no atom moved. All the others leave it out.", "The hull is built from a list of measured and predicted phases of these elements, in the same method. Most of those were relaxed by a learned potential and then loosely by DFT, which in a few left the potential's cell as it was.", "In our tests the cohesive energies of 22 transition metals missed by 0.4 eV per atom on average, and a compound carries its elements' errors in proportion.", "A label such as Br1 counts that element's sites, in the structure's order.", "The formation energy is relative to bcc Ta, solid I₂ and solid Br₂.", "Our list of phases has no other structure of this formula, so none was compared.", "The gap of a halide in r²SCAN+rVV10 is typically 25 to 35% too narrow, by our tests."], "structure": {"cell": {"a": 7.353, "b": 8.528, "c": 9.863}, "sites": [["Ta", "4e", 0.293, 0, 0], ["I", "4i", 0, 0, 0.1967], ["Br", "4j", 0.5, 0, 0.2099], ["Br", "8n", 0.2586, 0.2872, 0]], "relaxed_in": "r²SCAN+rVV10", "before_relaxation": {"source": "a calculated one, made by putting other elements into a structure from the Materials Project or the Crystallography Open Database and relaxing it with the learned potential PET-OMat", "space_group": "Immm", "cell": {"a": 7.486, "b": 9.335, "c": 11.095}, "sites": [["Ta", "4e", 0.292, 0, 0], ["I", "4i", 0, 0, 0.1743], ["Br", "4j", 0.5, 0, 0.1864], ["Br", "8n", 0.2635, 0.2643, 0]]}}, "values": {"formation_energy_eV_per_atom": -0.919, "energy_above_hull_meV_per_atom": 7, "cohesive_energy_eV_per_atom": 3.77, "band_gap_eV": 1.22, "gap_is_direct": false, "least_direct_gap_eV": 1.24, "density_g_per_cm3": 5.88, "volume_Å3_per_atom": 30.92, "magnetic_order": "none", "formation_energy_with_spin_orbit_eV_per_atom": -0.912, "band_gap_with_spin_orbit_eV": 1.16, "least_direct_gap_with_spin_orbit_eV": 1.16, "dimensions_of_bonding": 1, "is_polar": false, "nearest_neighbours_Å": {"Ta–Br": 2.46, "Ta–I": 2.9}, "neighbours": {"Ta": "4 Br (2 at 2.46 and 2 at 2.57 Å), 2 I at 2.90 Å and 1 Ta at 3.04 Å [TaBr₄I₂ octahedron, angles 84 to 107°]", "I": "2 Ta at 2.90 Å (96° apart)", "Br1": "2 Ta at 2.57 Å (73° apart)", "Br2": "1 Ta at 2.46 Å"}, "lowest_mixture_of_other_formulas": [{"formula": "TaI2Br2", "space_group": "Immm", "share_of_atoms": 0.5, "formation_energy_eV_per_atom": -0.808, "structure_is_by_analogy": true}, {"formula": "TaBr5", "space_group": "Pnma", "share_of_atoms": 0.36, "formation_energy_eV_per_atom": -1.05, "structure_is_from": "the Materials Project"}, {"formula": "Ta2Br5", "space_group": "Ia-3d", "share_of_atoms": 0.14, "formation_energy_eV_per_atom": -1.029, "structure_is_from": "the Materials Project"}], "energy_above_that_mixture_meV_per_atom": 7}, "notes_on_the_results": {"notes": ["DFT reaches this structure both by itself and after a learned potential has taken the relaxation's first steps. No distortion of lower symmetry was looked for, except any that an order of spins or orbitals brings, so the crystal may be unstable against one.", "Through its 2 I and 4 Br, Ta shares edges with 2 Ta.", "The strongest bonds, judged by their lengths, form chains, and the shortest contact between those is Br–Br at 3.63 Å.", "No lower state came from starting with parallel or opposed spins.", "The band gap is indirect, from a point near k = (0.1, 0.5, 0.5) to a point near k = (0, 0.17, 0). The least direct gap lies at a point near k = (0, 0.17, 0). Here k is in the reciprocal axes of the conventional cell."]}, "run_times": {"relaxation_and_ground_state": ["r²SCAN+rVV10 single point, 5 runs (10 atoms, 3×3×3 k-mesh): from 12 s (light settings) to 23 s (spin-polarised, light settings) on 4 vCPUs (Intel Xeon), summing to 77 s.", "r²SCAN+rVV10 relaxation, 3 runs (10 atoms, 3×3×3 k-mesh): from 10 s (7 steps) to 13 s (2 steps) on 4 vCPUs, summing to 34 s.", "r²SCAN+rVV10 relaxation (10 atoms, 5×5×5 k-mesh, 2 steps): 9 s on 16 vCPUs (Intel Xeon).", "r²SCAN+rVV10 single point with band energies (10 atoms, 3×3×3 k-mesh, bands at 53 k-points): 8 s on 16 vCPUs (Intel Xeon).", "r²SCAN+rVV10 single point with band energies, 2 runs (10 atoms, 3×3×3 k-mesh): 13 s (bands at 15 k-points) and 19 s (bands at 17 k-points) on 4 vCPUs (Intel Xeon).", "r²SCAN+rVV10+SOC single point with band energies (10 atoms, 3×3×3 k-mesh, bands at 12 k-points): 10 s on 16 vCPUs (Intel Xeon).", "Together these used 17 vCPU-minutes."]}}